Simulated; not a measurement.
{"formula": "Sc6Ir5Cu", "space_group": "Immm", "property": "electric field gradients and quadrupole couplings", "method": {"name": "r²SCAN", "program": "dft", "known_error": "These runs use's own PAW data, which differ from the ground state's."}, "notes": ["The gradients are for atoms at rest. Vzz is the tensor's principal value of largest size. A coupling is the size of eQVzz/h, for the isotope's tabulated quadrupole moment Q (Stone, IAEA, INDC(NDS)-0833, 2021). A site's number counts its element's sites in the structure's order.", "Spin–orbit coupling is left out, which can move the gradients at and beside Ir. In our tests it moved some heavy elements' by next to nothing, and Bi's in Bi₂Se₃ by over half."], "caution": "Some of these results are doubtful; see the notes after them.", "structure": {"cell": {"a": 4.574, "b": 6.345, "c": 13.744}, "sites": [["Sc", "4g", 0, 0.2504, 0], ["Sc", "8l", 0, 0.2495, 0.3328], ["Ir", "2b", 0, 0.5, 0.5], ["Ir", "4i", 0, 0, 0.1659], ["Ir", "4j", 0.5, 0, 0.3335], ["Cu", "2c", 0.5, 0.5, 0]], "relaxed_in": "r²SCAN", "starting_structure": "a guess, made by putting other elements into another crystal's structure, and relaxing or resizing it with learned potentials"}, "values": {"sites": {"Sc1": {"Vzz_1e21_V_per_m2": -1.93, "asymmetry": 0.74, "isotope": "45Sc", "quadrupole_coupling_size_MHz": 10.3, "highest_NQR_line_MHz": 2.07}, "Sc2": {"Vzz_1e21_V_per_m2": 1.36, "asymmetry": 0.58, "isotope": "45Sc", "quadrupole_coupling_size_MHz": 7.22, "highest_NQR_line_MHz": 1.49}, "Ir1": {"Vzz_1e21_V_per_m2": 1.84, "asymmetry": 0.42, "Vzz_axis": "along b", "isotope": "191Ir", "quadrupole_coupling_size_MHz": 36.3, "highest_NQR_line_MHz": 18.7}, "Ir2": {"Vzz_1e21_V_per_m2": -3.96, "asymmetry": 0.22, "Vzz_axis": "along b", "isotope": "191Ir", "quadrupole_coupling_size_MHz": 78.2, "highest_NQR_line_MHz": 39.4}, "Ir3": {"Vzz_1e21_V_per_m2": -4.11, "asymmetry": 0.9, "Vzz_axis": "along b", "isotope": "191Ir", "quadrupole_coupling_size_MHz": 81.1, "highest_NQR_line_MHz": 45.7}, "Cu": {"Vzz_1e21_V_per_m2": 0.87, "asymmetry": 0.02, "isotope": "63Cu", "quadrupole_coupling_size_MHz": 4.61, "highest_NQR_line_MHz": 2.31}}}, "ground_state": {"method": "r²SCAN", "program": "dft", "energy_above_hull_meV_per_atom": 0, "magnetic_order": "none"}, "notes_on_the_results": {"notes": ["At Ir1, a coarser mesh of k-points changes the gradient by 9%.", "At Ir3, a coarser mesh of k-points changes the gradient by 6%.", "By Löwdin's projections in the DFT code, Ir1's d orbitals hold 8.16 electrons, and dxy + dx²−y² − (dxz + dyz)/2 − dz² is −0.03, with z along the axis of Vzz; Ir2's d orbitals hold 8.14 electrons, and dxy + dx²−y² − (dxz + dyz)/2 − dz² is +0.03, with z along the axis of Vzz; Ir3's d orbitals hold 8.13 electrons, and dxy + dx²−y² − (dxz + dyz)/2 − dz² is +0.04, with z along the axis of Vzz. These counts move charge from anions to cations, so they compare only between sites with like neighbours, and to about 0.03 electron. A positive imbalance makes Vzz more positive, but uneven p orbitals, which aren't counted, often outweigh it.", "The gradient at Ir1, Ir2 and Ir3 is less sure than the known error says.", "At Sc1, Sc2 and Cu, a coarser mesh of k-points may change the gradient by up to a quarter, or by 0.04 × 10²¹ V/m² where it is small.", "Where the asymmetry is near 1, Vzz's sign and axis say little."]}, "run_times": {"this_property": ["r²SCAN single point with electric field gradients (12 atoms, 960 k-points): 1.8 min on 4 vCPUs (Intel Xeon).", "r²SCAN single point with electric field gradients on a coarser k-mesh as a check (12 atoms, 480 k-points): 64 s on 4 vCPUs (Intel Xeon).", "r²SCAN single point (12 atoms, 480 k-points): 10 s on 16 vCPUs (AMD EPYC).", "Together these used 14 vCPU-minutes."]}}